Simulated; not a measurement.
{"formula": "LuGaO3", "space_group": "P6_3/mmc", "property": "phonon spectrum", "method": {"name": "harmonic phonons by finite displacements in r²SCAN", "program": "Our DFT code for the forces and phonopy 4.13 for the interpolation, with our own scripts for the force constants and sums", "known_error": "In our tests of r²SCAN, 11 of 136 crystals with a measured structure had an imaginary mode, and in 7 crystals whose lowest mode was at 20i to 73i cm⁻¹, VASP's lay within 9 cm⁻¹ of it."}, "notes": ["The force constants are from frozen waves at 8 distinct wavevectors, on a superlattice that is at least 13 Å across.", "The LO–TO splitting is from Born charges and ε∞ found by perturbation theory in our DFT code with r²SCAN.", "The zone's boundary is listed only where a wave doubles the cell.", "The dispersion's lines are in the reciprocal axes of the conventional cell, and run from Γ up to the wave that doubles the primitive cell. A point with * is interpolated, which is least sure for the lowest branches, and can make a real mode imaginary. At ζ = 0 the longitudinal modes have their shift for that direction. A mode with * that lies below the lowest calculated one may be the interpolation's own error.", "A negative frequency is an imaginary one.", "Wavevectors q are in the reciprocal axes of the conventional cell.", "The remaining notes are on the crystal's structure and ground state.", "Another structure of this formula, one from the Materials Project in space group P6_3cm, lies 23 meV per atom below the crystal.", "The gap in r²SCAN is typically 20 to 30% too narrow, by our tests."], "caution": "Some of these results are doubtful; see the notes after them.", "structure": {"cell": {"a": 3.432, "c": 11.675}, "sites": [["Lu", "2a", 0, 0, 0], ["Ga", "2c", "1/3", "2/3", 0.25], ["O", "2b", 0, 0, 0.25], ["O", "4f", "1/3", "2/3", 0.087]], "relaxed_in": "r²SCAN", "starting_structure": "a calculated one from the Alexandria database"}, "values": {"has_imaginary_modes": true, "most_imaginary_frequency_cm-1": -100, "most_imaginary_at": "q = (1/4, 1/4, 0)", "highest_frequency_cm-1": 719, "optical_frequencies_at_gamma_cm-1": [75, 75, 105, 117, 117, 127, 127, 127, 179, 338, 338, 351, 351, 360, 413, 413, 429, 446, 446, 472, 472, 489, 489, 562, 654, 674, 719], "frequencies_at_zone_boundary_cm-1": {"M": [-92, 55, 106, 118, 158, 164, 172, 190, 209, 213, 270, 278, 280, 300, 325, 344, 358, 399, 422, 423, 435, 498, 498, 506, 527, 538, 592, 608, 637, 645], "L": [-57, -57, 112, 112, 162, 162, 184, 184, 204, 204, 275, 275, 288, 288, 350, 350, 368, 368, 411, 411, 477, 477, 502, 502, 533, 533, 600, 600, 642, 642], "A": [50, 50, 50, 50, 80, 80, 123, 123, 123, 123, 201, 201, 344, 344, 344, 344, 428, 428, 428, 428, 430, 430, 483, 483, 483, 483, 662, 662, 712, 712]}, "dispersion_cm-1": {"(ζ, 0, 0)": {"ζ = 0": [0, 0, 0, 75, 75, 105, 117, 117, 127, 127, 128, 179, 338, 351, 351, 360, 413, 413, 429, 446, 446, 456, 472, 489, 489, 562, 615, 654, 674, 719], "ζ = 1/4": [-34, 76, 84, 100, 105, 138, 146, 148, 161, 189, 204, 219, 301, 330, 339, 348, 373, 388, 423, 436, 445, 474, 485, 499, 505, 576, 583, 653, 662, 663], "ζ = 1/2": [-92, 55, 106, 118, 158, 164, 172, 190, 209, 213, 270, 278, 280, 300, 325, 344, 358, 399, 422, 423, 435, 498, 498, 506, 527, 538, 592, 608, 637, 645]}, "(ζ, ζ, 0)": {"ζ = 0": [0, 0, 0, 75, 75, 105, 117, 117, 127, 127, 128, 179, 338, 351, 351, 360, 413, 413, 429, 446, 446, 456, 472, 489, 489, 562, 615, 654, 674, 719], "ζ = 1/3*": [-117, 42, 160, 160, 171, 171, 201, 201, 205, 233, 259, 262, 262, 267, 346, 346, 395, 395, 405, 432, 432, 434, 540, 540, 542, 544, 587, 587, 635, 635], "ζ = 1/2": [-92, 55, 106, 118, 158, 164, 172, 190, 209, 213, 270, 278, 280, 300, 325, 344, 358, 399, 422, 423, 435, 498, 498, 506, 527, 538, 592, 608, 637, 645]}, "(0, 0, ζ)": {"ζ = 0": [0, 0, 0, 75, 75, 117, 117, 127, 127, 127, 179, 213, 338, 338, 351, 351, 413, 413, 429, 430, 446, 446, 472, 472, 489, 489, 654, 674, 701, 719], "ζ = 1/4*": [27, 27, 41, 68, 68, 112, 119, 119, 126, 126, 188, 210, 340, 340, 348, 348, 417, 417, 429, 430, 440, 440, 476, 476, 488, 488, 656, 669, 705, 717], "ζ = 1/2": [50, 50, 50, 50, 80, 80, 123, 123, 123, 123, 201, 201, 344, 344, 344, 344, 428, 428, 428, 428, 430, 430, 483, 483, 483, 483, 662, 662, 712, 712]}}, "density_of_states": {"bin_width_cm-1": 40, "percent_of_modes": [1, 3, 5, 8, 10, 5, 5, 4, 7, 6, 9, 6, 7, 6, 3, 5, 6, 0], "percent_imaginary": 3.2}, "mean_frequency_cm-1": null, "zero_point_energy_meV_per_atom": null, "vibrational_entropy_J_per_K_mol_atoms": null, "isochoric_heat_capacity_J_per_K_mol_atoms": null}, "ground_state": {"method": "r²SCAN", "program": "our DFT code", "energy_above_hull_meV_per_atom": 36, "magnetic_order": "none"}, "notes_on_the_results": {"notes": ["There are imaginary modes at 5 of the 8 wavevectors that were calculated. The lowest calculated mode is 100i cm⁻¹ at q = (1/4, 1/4, 0). It has 74% of its kinetic energy on Lu and 26% on O, and moves the atoms mostly along c. O moves furthest. So the crystal would distort at 0 K, unless zero-point motion prevents it. Heat can make such a structure stable, which harmonic phonons can't show.", "The optical frequencies at Γ are without the shift of the longitudinal modes, which takes none above the highest.", "The sums over the modes don't count as values, since they need every mode to be real. With every imaginary mode, which is 3.2% of all, taken as a real one of the same size, the sums over the zone give a mean frequency of 341 cm⁻¹, a zero-point energy of 63.4 meV per atom, and at 298 K an entropy of 20.7 and a heat capacity of 19.4 J/(K·mol of atoms)."]}, "run_times": {"this_property": ["Our DFT code, r²SCAN single point, 9 runs (10 atoms, 256 k-points): 10 to 35 s each on 4 vCPUs (AMD EPYC), summing to 4.0 min.", "Our DFT code, r²SCAN single point, 33 runs: from 18 s (20 atoms, 128 k-points) to 72 s (40 atoms, 64 k-points) on 16 vCPUs (AMD EPYC), summing to 22 min.", "Our DFT code, r²SCAN DFPT permittivity and Born charges with their ground state (10 atoms, 98 k-points, further k-points of its own for the field's response): 21 s on 4 vCPUs (AMD EPYC).", "phonopy, phonon spectrum and thermal properties from given force constants (10 atoms): 2 s on 4 vCPUs (Intel Xeon).", "phonopy, phonon density of states from given force constants (10 atoms): 2 s on 4 vCPUs (Intel Xeon).", "phonopy, phonon dispersion from given force constants (10 atoms): 1 s on 4 vCPUs (Intel Xeon).", "Together these used 6.2 vCPU-hours."]}}